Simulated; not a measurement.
{"material": "amorphous Al₇₈Si₂₂ oxide", "family": "silicate glasses and oxynitrides", "design": {"base": "Al", "second": "Si", "second_percent": 22, "third": null, "third_percent": 0, "fourth": null, "fourth_percent": 0, "nitrogen": 0}, "nominal_atomic_percent": {"Al": 29.89, "O": 61.69, "Si": 8.43}, "method": "One cell of this glass, which learned potentials quenched from the melt and DFT then relaxed. One cell's values scatter about the glass's. Springs kept the hot anions from pairing. So fast a quench leaves more disorder than a real glass has, and the composition may really crystallise or unmix. VASP then calculated the cells in r²SCAN+rVV10 at one k-point, without spin. A learned potential proposes how the ions follow a strain or a field, and directions in which it slides are pinned. That can leave one cell's modulus a fifth too high. The moduli are Voigt's averages, an upper bound. Neighbours are counted within 1.32 times the cation's usual distance to its three nearest anions, and their means are over the cations. The mean bond length averages each kind of bond's median. The formation energy is from the elements' crystals and molecules, with no correction. The electrons' responses are plain r²SCAN's. The spectrum is of independent electrons on a finer mesh, with the empty bands raised by HSE06's shift. Tauc's line is fitted where α is 30,000 to 200,000 per cm, and no gap is given where it ends well below the cells' lowest transitions. The index is at 633 nm, from ε∞ in a finite field, with that spectrum's dispersion.", "check_against_measurements": {"summary": "Against measurements on dense films and bulk glasses of oxides and oxynitrides, this method's mean error, and its root-mean-square error in a change, were: density 1% low and 5% (45 cases); Young's modulus 18% low and 21% (29 cases); index 1% high and 3% (34 cases); dielectric constant κ 3% low and 37% (76 cases); Tauc gap 13% low and 23% (31 cases, and 1 with no value). Over amorphous materials of all sorts, they were 1% high and 2% for 50 bond lengths, and 1% high and 13% for 53 coordination numbers. No formation energy or thermal conductivity was compared.", "properties": {"density": {"bar": "met", "least_change_taken_as_resolved": "12%"}, "Young's modulus": {"bar": "missed, with an error in a change of 21% (23% among films), against a bar of 11% and 64% for predicting no change", "least_change_taken_as_resolved": "26%"}, "refractive index": {"bar": "missed, with an error in a change of 4.1% among films, against a bar of 3.5% and 19% for predicting no change", "least_change_taken_as_resolved": "7%"}, "dielectric constant κ": {"bar": "missed, with an error in a change of 37% (45% among films), against a bar of 15% and 90% for predicting no change", "least_change_taken_as_resolved": "45%"}, "Tauc gap": {"bar": "missed, with an error in a change of 23%, against a bar of 9% and 39% for predicting no change", "least_change_taken_as_resolved": "26%"}, "mean bond length": {"bar": "missed, with an error in a change of 2.7% among films, against a bar of 2% and 22% for predicting no change", "least_change_taken_as_resolved": "4%"}, "mean coordination number": {"bar": "missed, with an error in a change of 13% (15% among films), against a bar of 10% and 69% for predicting no change", "least_change_taken_as_resolved": "17%"}}}, "atoms_in_the_cell": {"Al": 30, "O": 63, "Si": 9}, "density_g_per_cm3": 3.003, "youngs_modulus_gpa": 136.655, "mean_coordination": 4.538, "mean_bond_length_angstrom": 1.784, "formation_energy_ev_per_atom": -3.147, "bulk_modulus_gpa": 105.902, "shear_modulus_gpa": 53.176, "failures": [], "structure_from_the_learned_potential": {"cubic_cell_side_angstrom": 10.475, "positions_angstrom": {"Al": [[1.744, 2.615, 4.186], [3.639, 4.209, 2.526], [3.674, 3.09, 0.131], [6.455, 0.139, 4.549], [2.516, 5.16, 6.148], [5.069, 2.157, 7.905], [8.308, 3.033, 0.589], [9.196, 9.277, 3.979], [4.969, 6.522, 0.929], [5.721, 1.634, 1.754], [8.967, 1.874, 3.086], [0.778, 0.267, 4.979], [7.155, 7.587, 3.208], [1.721, 0.568, 0.176], [1.755, 8.626, 2.631], [8.154, 3.106, 8.215], [5.228, 4.709, 8.494], [0.915, 3.508, 1.181], [2.017, 6.11, 0.656], [10.064, 6.982, 1.999], [6.545, 5.809, 5.489], [0.923, 5.438, 4.011], [5.074, 9.679, 6.865], [7.937, 2.974, 5.451], [8.273, 0.115, 9.597], [3.852, 10.332, 3.878], [9.385, 5.832, 6.552], [2.805, 8.657, 10.333], [9.522, 5.628, 9.852], [7.628, 7.927, 0.139]], "O": [[7.44, 5.879, 3.835], [1.763, 3.813, 2.782], [3.873, 3.409, 4.116], [4.928, 1.046, 0.241], [8.698, 9.346, 0.377], [4.822, 2.003, 6.184], [9.051, 6.805, 0.571], [8.113, 1.846, 9.618], [6.297, 3.987, 5.249], [0.556, 5.048, 0.277], [0.142, 1.774, 4.172], [6.449, 7.475, 1.496], [8.713, 4.137, 9.57], [0.32, 8.609, 1.501], [10.13, 6.215, 8.223], [3.386, 9.211, 7.114], [8.69, 3.563, 3.952], [8.499, 1.9, 6.853], [6.747, 9.711, 9.891], [2.081, 2.269, 0.391], [2.432, 9.808, 1.283], [8.558, 4.27, 6.698], [3.365, 7.27, 0.856], [7.304, 9.174, 3.962], [8.913, 10.086, 8.092], [8.946, 7.794, 3.054], [1.396, 6.709, 2.431], [9.305, 0.077, 2.655], [0.009, 0.53, 0.307], [4.387, 5.887, 2.659], [5.949, 8.391, 7.554], [4.068, 4.435, 6.53], [0.091, 6.181, 5.374], [1.341, 0.407, 6.647], [4.678, 3.08, 1.615], [4.414, 8.94, 9.865], [2.979, 4.628, 0.804], [9.918, 5.385, 2.85], [1.57, 7.322, 9.765], [2.077, 10.071, 9.209], [4.901, 9.918, 5.157], [4.073, 3.241, 8.922], [0.715, 9.245, 3.973], [7.892, 6.87, 6.366], [5.257, 5.56, 10.004], [5.971, 5.831, 7.296], [9.447, 10.171, 5.503], [2.469, 0.912, 4.162], [6.378, 3.314, 8.133], [5.085, 0.463, 8.259], [5.42, 7.025, 4.678], [5.264, 0.586, 3.07], [9.841, 2.762, 1.57], [7.448, 1.888, 1.723], [1.49, 4.033, 5.254], [7.745, 4.488, 1.569], [7.621, 1.5, 4.382], [7.631, 7.056, 9.084], [2.187, 5.967, 7.619], [2.768, 6.188, 4.678], [0.948, 8.416, 7.493], [6.91, 10.432, 6.333], [3.419, 8.473, 3.45]], "Si": [[8.387, 4.811, 2.98], [1.133, 7.0, 8.201], [5.256, 10.253, 9.75], [4.758, 3.417, 5.457], [6.872, 7.161, 7.69], [9.874, 9.913, 1.285], [8.453, 0.235, 6.702], [3.989, 6.956, 3.914], [1.957, 9.719, 7.549]]}}, "structure_relaxed_by_dft": {"cubic_cell_side_angstrom": 10.461, "positions_angstrom": {"Al": [[1.734, 2.614, 4.187], [3.645, 4.208, 2.528], [3.639, 3.14, 0.122], [6.437, 0.142, 4.536], [2.514, 5.16, 6.148], [5.058, 2.139, 7.912], [8.297, 3.015, 0.584], [9.18, 9.261, 3.974], [4.943, 6.538, 0.91], [5.712, 1.628, 1.742], [8.95, 1.869, 3.081], [0.773, 0.27, 4.976], [7.133, 7.582, 3.205], [1.727, 0.591, 0.174], [1.757, 8.608, 2.635], [8.133, 3.102, 8.205], [5.187, 4.712, 8.442], [0.897, 3.517, 1.188], [1.997, 6.119, 0.669], [10.044, 6.967, 1.999], [6.554, 5.802, 5.465], [0.925, 5.422, 3.999], [5.085, 9.666, 6.846], [7.926, 2.97, 5.446], [8.268, 0.1, 9.591], [3.841, 10.325, 3.864], [9.386, 5.822, 6.546], [2.795, 8.657, 10.333], [9.488, 5.629, 9.834], [7.611, 7.922, 0.125]], "O": [[7.432, 5.867, 3.817], [1.758, 3.816, 2.787], [3.881, 3.413, 4.111], [4.96, 0.987, 0.251], [8.678, 9.338, 0.403], [4.817, 1.995, 6.186], [9.03, 6.802, 0.575], [8.083, 1.829, 9.605], [6.295, 3.982, 5.24], [0.543, 5.057, 0.284], [0.132, 1.777, 4.174], [6.427, 7.475, 1.487], [8.715, 4.116, 9.558], [0.33, 8.587, 1.499], [10.123, 6.203, 8.215], [3.391, 9.205, 7.104], [8.67, 3.552, 3.941], [8.478, 1.894, 6.848], [6.756, 9.632, 9.844], [2.063, 2.297, 0.387], [2.427, 9.82, 1.293], [8.551, 4.265, 6.692], [3.336, 7.287, 0.898], [7.294, 9.175, 3.944], [8.907, 10.061, 8.083], [8.934, 7.777, 3.059], [1.384, 6.693, 2.457], [9.311, 0.078, 2.658], [0.014, 0.522, 0.29], [4.392, 5.882, 2.651], [5.935, 8.361, 7.535], [4.072, 4.432, 6.543], [0.107, 6.168, 5.368], [1.335, 0.42, 6.644], [4.658, 3.066, 1.592], [4.409, 8.885, 9.846], [2.969, 4.651, 0.82], [9.903, 5.367, 2.841], [1.572, 7.326, 9.759], [2.094, 10.076, 9.199], [4.885, 9.902, 5.142], [4.053, 3.23, 8.908], [0.721, 9.236, 3.972], [7.902, 6.866, 6.346], [5.203, 5.579, 9.954], [5.982, 5.817, 7.263], [9.435, 10.154, 5.497], [2.464, 0.924, 4.16], [6.357, 3.314, 8.124], [5.095, 0.442, 8.252], [5.442, 7.032, 4.652], [5.251, 0.602, 3.071], [9.823, 2.754, 1.574], [7.442, 1.879, 1.731], [1.5, 4.021, 5.259], [7.724, 4.471, 1.551], [7.606, 1.497, 4.385], [7.639, 7.019, 9.066], [2.197, 5.965, 7.621], [2.791, 6.176, 4.679], [0.947, 8.416, 7.49], [6.893, 10.405, 6.327], [3.419, 8.465, 3.446]], "Si": [[8.369, 4.795, 2.963], [1.133, 6.997, 8.197], [5.265, 10.194, 9.732], [4.757, 3.411, 5.458], [6.876, 7.146, 7.67], [9.874, 9.899, 1.285], [8.437, 0.228, 6.695], [4.0, 6.953, 3.906], [1.963, 9.715, 7.54]]}}, "run_times": ["melt and quench on the learned potential PET-MAD-S 1.6, 6 runs (99 to 102 atoms): 2,827 to 8,168 s each on 4 vCPUs (AMD EPYC, Intel Xeon).", "r²SCAN+rVV10 relaxation in VASP, 6 runs (99 to 102 atoms): 148 to 324 s each on 16 vCPUs (AMD EPYC, Intel Xeon).", "r²SCAN response to a field in VASP, 4 runs (99 to 102 atoms): 338 to 561 s each on 16 vCPUs (Intel Xeon).", "r²SCAN+rVV10 force constants in VASP, 4 runs (99 to 102 atoms): 400 to 535 s each on 16 vCPUs (AMD EPYC, Intel Xeon).", "r²SCAN+rVV10 elastic constants in VASP, with no result: 936 s on 16 vCPUs (AMD EPYC).", "HSE06 levels in VASP, 4 runs (99 to 102 atoms): 76 to 144 s each on 16 vCPUs (AMD EPYC, Intel Xeon).", "r²SCAN optical spectrum in VASP, 4 runs (99 to 102 atoms): 220 to 470 s each on 16 vCPUs (AMD EPYC, Intel Xeon).", "r²SCAN+rVV10 elastic constants in VASP, 5 runs (99 to 102 atoms): 489 to 933 s each on 16 vCPUs (AMD EPYC, Intel Xeon)."]}